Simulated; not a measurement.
{"material": "amorphous SiO₂/largely crystalline HfO₂ with an oxide layer of 75% Al and 25% Ac", "family": "dipole layers between amorphous silica and largely crystalline hafnia", "design": {"dopant": "Ac", "codopant": "Al", "share": 75}, "added_cations_1e14_per_cm2": {"Ac": 1.81, "Al": 5.44}, "method": "Learned potentials made this structure. NEP89 quenched the two films, and PET-MAD relaxed them, and then, with every mass set to 25 u, melted the middle of the stack at 5000 K, held it at 3200 K for 4.5 ps, cooled it to 1400 K in 9 ps and then to 100 K, and relaxed it. r²SCAN at 500 eV (PAW, Γ point, dipole correction) then relaxed it for up to 12 steps, towards 0.12 eV/Å. Atoms tagged 0 stayed where the potentials put them, and those tagged 2 moved as one body. The undoped stacks' and crystalline oxides' values were calculated beforehand in the DFT code, with the same PAW files. A threshold shift is the vacuum step of a blank, which is the same stack with a layer of HfO₂, less this stack's.", "check_against_measurements": "This method missed its check: for six elements, differences between mean shifts were 0.32 V off, where 0.25 was allowed and predicting no change gives 0.44. That supports a large change's direction, and not its size. The other quantities are unchecked. No measured shift was compared for Ac. Measured with Al alone, in other stacks: +40 mV for each 10¹⁴/cm² (Suarez-Segovia et al., IEEE Electron Device Letters), and +0.12 V for 0.56 nm of its oxide (Zheng et al., IEEE Transactions on Electron Devices, 2022).", "limits": "There is no silicon channel, gate metal or fixed charge, and the layer was put at the interface by hand. The potentials have no explicit long-range electrostatics. PET-MAD's energies favour large dipoles more than r²SCAN's do, so it probably exaggerates differences between layers. The slab's free faces can set its gap. The melt's height is fixed by an assumed volume for each oxide, which the added thickness mostly repeats.", "note": "This is one small glass. Its step scatters from glass to glass by 0.6 to 1.2 V, depending on the layer, so only the mean of many is a prediction. A state's shares are as the DFT code divides it among the atoms, and another division would give other shares.", "zero_of_the_shifts": "The blank only adds HfO₂ to HfO₂, which should shift nothing, yet its vacuum step lies 0.26 ± 0.05 V from that of the stack with no layer, for an unknown cause. So the zero of these shifts is unsure by about that much, and those from the blank were mostly more negative than the measured ones. This layer's mean shift is negative from the blank and positive from the stack with no layer, so the calculation doesn't show which way it moves a threshold.", "threshold_shift_of_all_cells_V": {"mean": -0.082, "standard_error": 0.082, "cells": 128, "mean_from_the_stack_with_no_layer": 0.183}, "r2SCAN": {"vacuum_step_hafnia_less_silica_eV": -1.335, "slab_gap_eV": 3.97, "highest_filled_state_shares": {"Si": 0.01, "O": 0.94, "Hf": 0.0, "Al": 0.05, "Ac": 0.0}, "lowest_empty_state_shares": {"Si": 0.0, "O": 0.4, "Hf": 0.6, "Al": 0.0, "Ac": 0.0}, "threshold_shift_V": 0.373, "largest_force_left_eV_per_angstrom": 0.072, "dopants": {"Ac": {"effective_coordination_number": 5.93, "oxygen_bond_angstrom": 2.564, "share_of_its_oxygens_on_Si": 0.33, "share_of_its_oxygens_on_Hf": 0.67}, "Al": {"effective_coordination_number": 3.9, "oxygen_bond_angstrom": 1.765, "share_of_its_oxygens_on_Si": 0.37, "share_of_its_oxygens_on_Hf": 0.53}}, "Si_O_Si_bridges": 43, "oxygens_on_one_Si": 10, "O_O_bonds": 0}, "structure_from_the_learned_potentials": {"cell_angstrom": [10.5, 10.5, 29.0], "elements": "Si O Si O O Si Si O Si O O O O Si O Si O O O O Si O Si O O Si Si Si O O O O Si O O Si O O O Si O O O Si O Si O O O O O O O Si Si O O O O O O O Si Si Si O Si O O Si O O Hf Hf Hf Hf Hf O O O Hf Hf O Hf Hf O O O O O O Hf O O O O O O Hf Hf O Hf O O O O O O Hf O O O Hf O Hf O Hf Hf O O O O O Hf O Hf O O O O O Hf Hf O Hf Hf O O O O O O O O Al Al O O O Al O O Ac O O Al O O O O Ac Al O Al", "tags": "11110010100100000000010111100001010100101010001010110011000111111111001122212222211122112112121211111212111212122212112122121212122112212111212211111111111111111111", "positions_angstrom": [[7.218, 4.776, 9.315], [4.312, 10.21, 11.575], [0.504, 1.652, 11.423], [2.09, 1.361, 11.807], [0.617, 8.298, 5.929], [5.634, 7.336, 8.609], [5.574, 4.735, 11.635], [6.863, 6.361, 9.059], [9.923, 7.617, 11.252], [8.092, 10.269, 8.005], [0.619, 5.64, 6.064], [5.022, 8.12, 9.898], [3.835, 1.949, 5.438], [0.667, 4.243, 6.894], [4.625, 6.351, 7.783], [8.202, 0.136, 6.41], [4.425, 3.103, 7.68], [7.179, 9.641, 5.598], [0.771, 4.534, 8.493], [8.822, 2.155, 8.639], [4.677, 1.736, 8.518], [6.02, 4.066, 10.2], [8.435, 2.931, 7.272], [2.332, 9.894, 10.011], [4.86, 3.788, 12.801], [2.932, 6.296, 11.6], [3.122, 0.549, 10.797], [1.352, 7.004, 6.524], [7.817, 1.752, 6.288], [5.42, 7.312, 5.437], [9.778, 3.491, 6.572], [10.324, 9.0, 10.463], [3.579, 0.453, 6.081], [7.994, 2.638, 12.031], [2.006, 3.444, 6.462], [4.665, 8.553, 11.426], [9.753, 10.49, 5.93], [1.272, 7.04, 8.158], [3.218, 7.875, 11.819], [5.799, 8.831, 6.003], [5.808, 8.278, 12.476], [2.869, 7.014, 5.976], [0.041, 3.196, 11.328], [7.788, 0.97, 9.053], [6.238, 1.427, 8.842], [0.658, 9.84, 6.426], [8.508, 4.539, 10.304], [2.009, 0.063, 5.872], [9.336, 4.578, 13.088], [0.725, 9.852, 8.035], [7.958, 0.494, 10.6], [7.434, 0.465, 13.319], [3.978, 0.544, 7.659], [3.627, 3.347, 6.284], [10.089, 4.322, 14.51], [0.347, 1.002, 9.957], [5.976, 8.555, 7.596], [4.214, 4.76, 5.685], [7.401, 4.099, 7.795], [2.547, 5.663, 13.134], [10.045, 6.509, 10.038], [3.874, 1.704, 9.946], [9.051, 3.822, 11.655], [0.859, 5.956, 9.291], [8.317, 1.017, 12.117], [4.359, 5.699, 11.216], [0.754, 9.973, 9.608], [8.546, 7.681, 12.035], [4.566, 9.791, 5.52], [4.319, 6.324, 6.18], [9.937, 0.904, 12.415], [2.002, 5.801, 10.41], [6.949, 4.404, 22.031], [9.537, 2.65, 23.13], [4.286, 9.653, 23.122], [5.416, 6.314, 19.383], [9.539, 9.65, 23.127], [8.39, 0.904, 23.555], [5.54, 6.151, 21.547], [2.819, 6.152, 21.742], [1.703, 4.403, 22.034], [8.178, 4.373, 17.337], [4.444, 0.93, 19.455], [7.811, 8.021, 17.891], [9.536, 6.149, 23.129], [5.58, 4.406, 23.506], [1.491, 7.878, 19.894], [1.947, 3.275, 17.405], [0.33, 7.905, 23.496], [4.573, 2.998, 18.011], [6.054, 1.708, 15.661], [1.703, 7.904, 22.026], [6.791, 7.878, 19.83], [8.389, 4.403, 23.558], [6.895, 0.805, 19.975], [0.33, 4.399, 23.504], [8.818, 6.312, 17.002], [1.538, 0.699, 19.785], [5.603, 9.772, 19.433], [2.807, 1.779, 18.693], [3.81, 3.271, 15.176], [6.952, 7.898, 22.028], [9.484, 7.828, 19.116], [2.816, 2.655, 21.746], [2.988, 0.63, 14.572], [1.543, 4.626, 19.827], [7.45, 2.594, 17.964], [0.292, 2.645, 21.548], [6.018, 2.528, 19.375], [8.07, 6.149, 21.736], [9.337, 0.106, 18.462], [5.537, 2.661, 21.546], [6.953, 0.903, 22.028], [2.816, 9.654, 21.734], [2.123, 9.756, 15.787], [5.579, 0.905, 23.495], [10.387, 7.413, 16.383], [0.182, 9.64, 19.359], [8.39, 7.896, 23.555], [2.759, 0.781, 17.115], [8.065, 2.655, 21.741], [3.14, 7.907, 23.553], [1.142, 6.195, 17.716], [4.287, 2.655, 23.132], [1.03, 8.88, 17.508], [1.7, 0.903, 22.028], [6.757, 5.554, 12.285], [3.139, 0.902, 23.553], [4.281, 8.148, 19.424], [0.288, 9.654, 21.542], [5.58, 7.904, 23.499], [2.735, 7.718, 18.236], [1.942, 2.176, 15.562], [3.139, 4.406, 23.563], [4.288, 6.154, 23.132], [10.455, 6.038, 19.547], [5.539, 9.649, 21.539], [1.246, 8.093, 14.917], [6.38, 4.528, 19.761], [0.559, 0.737, 15.75], [0.295, 6.148, 21.549], [3.488, 8.643, 16.695], [0.33, 0.898, 23.502], [8.062, 9.65, 21.746], [1.211, 6.759, 13.763], [5.251, 3.106, 16.348], [6.23, 6.737, 17.536], [3.647, 5.817, 18.399], [0.621, 7.269, 12.275], [3.892, 4.708, 14.069], [6.66, 9.656, 17.738], [0.15, 5.847, 14.889], [8.426, 0.729, 16.372], [9.174, 4.7, 19.057], [7.098, 6.975, 14.689], [2.206, 4.797, 18.217], [8.977, 8.788, 16.368], [0.907, 3.395, 14.383], [4.416, 5.958, 15.088], [9.218, 3.698, 15.754], [5.183, 1.312, 13.569], [7.117, 7.162, 12.946], [6.381, 4.489, 16.296], [5.99, 6.189, 15.742]]}, "structure_after_r2SCAN": {"cell_angstrom": [10.5, 10.5, 29.0], "elements": "Si O Si O O Si Si O Si O O O O Si O Si O O O O Si O Si O O Si Si Si O O O O Si O O Si O O O Si O O O Si O Si O O O O O O O Si Si O O O O O O O Si Si Si O Si O O Si O O Hf Hf Hf Hf Hf O O O Hf Hf O Hf Hf O O O O O O Hf O O O O O O Hf Hf O Hf O O O O O O Hf O O O Hf O Hf O Hf Hf O O O O O Hf O Hf O O O O O Hf Hf O Hf Hf O O O O O O O O Al Al O O O Al O O Ac O O Al O O O O Ac Al O Al", "tags": "11110010100100000000010111100001010100101010001010110011000111111111001122212222211122112112121211111212111212122212112122121212122112212111212211111111111111111111", "positions_angstrom": [[7.247, 4.786, 9.29], [4.335, 10.25, 11.532], [0.584, 1.737, 11.353], [2.143, 1.436, 11.77], [0.617, 8.298, 5.929], [5.634, 7.336, 8.609], [5.626, 4.808, 11.54], [6.863, 6.361, 9.059], [9.946, 7.682, 11.19], [8.092, 10.269, 8.005], [0.619, 5.64, 6.064], [5.046, 8.172, 9.866], [3.835, 1.949, 5.438], [0.667, 4.243, 6.894], [4.625, 6.351, 7.783], [8.202, 0.136, 6.41], [4.425, 3.103, 7.68], [7.179, 9.641, 5.598], [0.771, 4.534, 8.493], [8.822, 2.155, 8.639], [4.677, 1.736, 8.518], [6.082, 4.041, 10.17], [8.435, 2.931, 7.272], [2.35, 9.924, 10.007], [4.914, 3.876, 12.687], [3.019, 6.31, 11.479], [3.139, 0.585, 10.777], [1.352, 7.004, 6.524], [7.817, 1.752, 6.288], [5.42, 7.312, 5.437], [9.778, 3.491, 6.572], [10.331, 9.074, 10.427], [3.579, 0.453, 6.081], [8.086, 2.656, 11.995], [2.006, 3.444, 6.462], [4.696, 8.611, 11.387], [9.753, 10.49, 5.93], [1.272, 7.04, 8.158], [3.266, 7.889, 11.747], [5.799, 8.831, 6.003], [5.842, 8.368, 12.434], [2.869, 7.014, 5.976], [0.103, 3.269, 11.252], [7.788, 0.97, 9.053], [6.238, 1.427, 8.842], [0.658, 9.84, 6.426], [8.554, 4.564, 10.244], [2.009, 0.063, 5.872], [9.389, 4.668, 12.991], [0.725, 9.852, 8.035], [7.989, 0.502, 10.596], [7.629, 0.479, 13.336], [3.978, 0.544, 7.659], [3.627, 3.347, 6.284], [10.234, 4.406, 14.359], [0.418, 1.082, 9.889], [5.976, 8.555, 7.596], [4.214, 4.76, 5.685], [7.401, 4.099, 7.795], [2.66, 5.703, 13.012], [10.051, 6.548, 10.003], [3.882, 1.743, 9.932], [9.11, 3.865, 11.594], [0.856, 5.958, 9.278], [8.434, 1.036, 12.086], [4.429, 5.746, 11.016], [0.78, 10.032, 9.592], [8.559, 7.785, 11.931], [4.566, 9.791, 5.52], [4.319, 6.324, 6.18], [10.05, 0.953, 12.341], [2.014, 5.795, 10.373], [7.228, 4.479, 21.754], [9.815, 2.726, 22.853], [4.565, 9.728, 22.845], [5.672, 6.408, 19.135], [9.817, 9.726, 22.85], [8.668, 0.98, 23.278], [5.819, 6.227, 21.27], [3.097, 6.228, 21.465], [1.981, 4.479, 21.757], [8.35, 4.471, 17.169], [4.667, 1.009, 19.149], [8.056, 8.137, 17.63], [9.814, 6.225, 22.852], [5.859, 4.482, 23.229], [1.766, 7.946, 19.641], [2.114, 3.358, 17.163], [0.609, 7.981, 23.219], [4.735, 3.151, 17.824], [6.178, 1.807, 15.52], [1.982, 7.979, 21.749], [7.074, 7.978, 19.572], [8.667, 4.479, 23.281], [7.115, 0.88, 19.709], [0.608, 4.474, 23.226], [9.018, 6.376, 16.784], [1.76, 0.778, 19.527], [5.83, 9.866, 19.148], [3.005, 1.894, 18.454], [3.945, 3.355, 15.034], [7.23, 7.974, 21.75], [9.802, 7.836, 18.767], [3.094, 2.731, 21.469], [3.14, 0.726, 14.355], [1.862, 4.677, 19.565], [7.657, 2.656, 17.722], [0.57, 2.721, 21.271], [6.238, 2.602, 19.113], [8.349, 6.225, 21.459], [9.458, 0.003, 18.255], [5.816, 2.737, 21.269], [7.232, 0.979, 21.751], [3.094, 9.73, 21.457], [2.336, 9.841, 15.58], [5.858, 0.98, 23.218], [10.608, 7.489, 16.218], [0.425, 9.704, 19.096], [8.668, 7.972, 23.278], [2.945, 0.886, 16.891], [8.344, 2.731, 21.464], [3.418, 7.983, 23.276], [1.435, 6.255, 17.468], [4.565, 2.73, 22.855], [1.298, 8.972, 17.292], [1.979, 0.979, 21.751], [6.785, 5.662, 12.182], [3.418, 0.977, 23.276], [4.539, 8.223, 19.188], [0.567, 9.73, 21.265], [5.859, 7.979, 23.222], [3.008, 7.793, 17.981], [2.075, 2.244, 15.349], [3.418, 4.482, 23.286], [4.566, 6.229, 22.855], [10.747, 6.074, 19.276], [5.817, 9.725, 21.262], [1.477, 8.147, 14.758], [6.661, 4.611, 19.469], [0.736, 0.796, 15.556], [0.574, 6.224, 21.272], [3.756, 8.774, 16.475], [0.608, 0.974, 23.225], [8.341, 9.726, 21.468], [1.361, 6.83, 13.62], [5.397, 3.222, 16.157], [6.462, 6.838, 17.321], [3.93, 5.903, 18.144], [0.645, 7.334, 12.199], [3.99, 4.783, 13.956], [6.835, 9.722, 17.442], [0.318, 5.911, 14.739], [8.559, 0.798, 16.081], [9.462, 4.736, 18.829], [7.216, 7.105, 14.572], [2.509, 4.863, 17.948], [9.216, 8.855, 16.099], [1.035, 3.468, 14.165], [4.54, 6.04, 14.951], [9.382, 3.768, 15.6], [5.336, 1.396, 13.417], [7.169, 7.262, 12.849], [6.54, 4.585, 16.107], [6.127, 6.275, 15.584]]}, "run_times": ["melt and quench of 2 cells with the learned potential PET-MAD, 64 runs (164 atoms): 2,962 to 7,570 s each on 4 vCPUs (AMD EPYC).", "r²SCAN relaxation, 128 runs (164 atoms): 256 to 1,338 s each on 16 vCPUs (AMD EPYC, Intel Xeon).", "HSE06 single point, 4 runs (164 atoms): 573 to 1,251 s each on 16 vCPUs (AMD EPYC, Intel Xeon)."]}